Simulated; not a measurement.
{"series": "Core levels after a step on hydroxylated α-Al₂O₃(0001), with 15.3 bridging OH per nm²: SiHCl₃ loses one Cl after another, the first as it arrives from the gas", "what_changes": "the number of ligands already lost", "about": "These values are gathered from the members' own records, and the series may have further members that aren't given here. A pair of members is compared in the methods that have both. The methods disagree on it if two put it in opposite orders, each by more than any stated margin, and it's otherwise too close to tell if one is within that margin. Signs are counted likewise. A percentage is null where the mean size is within the margin. Agreement between methods doesn't show that they're right.", "quantities": [{"quantity": "Si 2p3/2 binding energy from the clean face's vacuum level, in eV", "methods_and_checks": ["Plane-wave PAW DFT in VASP 6.6.1, as the difference of total energies with and without a core hole, corrected on a surface for the hole's periodic images. Each functional takes the same structure, which r²SCAN+rVV10 in our DFT code relaxed, mostly from a learned potential's proposal. Each element's binding energies are tied to one measured line, so the functionals' agreement on their size shows little, and it's their changes between members that test them. The runs have a frozen core, and on our test molecules r²SCAN's 2p shifts of Al, Si, P and S were on average 6 to 7% larger than all-electron PySCF's, by up to 0.6 eV, and some metals' were off by as large a share or more. A small shift whose initial- and final-state parts nearly cancel can be off by a larger one. A member with unlike atoms of an element gives the sort that its note names. Unless the quantity names an element, that atom can be of another element from one member to the next, as the one that binds comes first. Outside metals each face has its own zero, its vacuum level, so a change of binding energy between faces includes that of their potentials, and spectra wouldn't show it as it stands. Members can differ in their site and coverage, and their own records have the known errors."], "members": [{"member": "0", "note": "2p3/2 of Si in Cl2HSi, bonded to H and 2 Cl, and to O of the surface; its sort is unchecked against measurements", "r²SCAN": 106.77, "HSE06": 106.82, "PBEsol": 106.59}, {"member": "1", "note": "2p3/2 of Si in ClHSi, bonded to H and Cl, and to 2 O of the surface; its sort is unchecked against measurements", "r²SCAN": 106.19, "HSE06": 106.24, "PBEsol": 106.02}, {"member": "2", "note": "2p3/2 of Si in SiH, bonded to H, and to 3 O of the surface; its sort is unchecked against measurements", "r²SCAN": 105.74, "HSE06": 105.75, "PBEsol": 105.59}], "agreement": {"margin": 0.1, "all methods": {"on_each_member's_sign": {"agree": 3, "disagree": 0}, "on_each_pair's_order": {"agree": 3, "disagree": 0}}, "HSE06 against r²SCAN": {"on_each_member's_sign": {"agree": 3, "disagree": 0}, "on_each_pair's_order": {"agree": 3, "disagree": 0}, "mean_difference": 0.0367, "mean_absolute_difference_as_percent_of_the_mean_size": 0.0, "mean_absolute_difference_in_changes_between_members_as_percent_of_their_mean_size": 3.9}, "PBEsol against r²SCAN": {"on_each_member's_sign": {"agree": 3, "disagree": 0}, "on_each_pair's_order": {"agree": 3, "disagree": 0}, "mean_difference": -0.167, "mean_absolute_difference_as_percent_of_the_mean_size": 0.2, "mean_absolute_difference_in_changes_between_members_as_percent_of_their_mean_size": 2.9}}}, {"quantity": "Cl 2p3/2 binding energy from the clean face's vacuum level, in eV", "methods_and_checks": ["Plane-wave PAW DFT in VASP 6.6.1, as the difference of total energies with and without a core hole, corrected on a surface for the hole's periodic images. Each functional takes the same structure, which r²SCAN+rVV10 in our DFT code relaxed, mostly from a learned potential's proposal. Each element's binding energies are tied to one measured line, so the functionals' agreement on their size shows little, and it's their changes between members that test them. The runs have a frozen core, and on our test molecules r²SCAN's 2p shifts of Al, Si, P and S were on average 6 to 7% larger than all-electron PySCF's, by up to 0.6 eV, and some metals' were off by as large a share or more. A small shift whose initial- and final-state parts nearly cancel can be off by a larger one. A member with unlike atoms of an element gives the sort that its note names. Unless the quantity names an element, that atom can be of another element from one member to the next, as the one that binds comes first. Outside metals each face has its own zero, its vacuum level, so a change of binding energy between faces includes that of their potentials, and spectra wouldn't show it as it stands. Members can differ in their site and coverage, and their own records have the known errors."], "members": [{"member": "0", "note": "2p3/2 of Cl in Cl2HSi, bonded to Si; its sort is unchecked against measurements", "r²SCAN": 204.1, "HSE06": 204.07, "PBEsol": 204.08}, {"member": "1", "note": "2p3/2 of Cl in ClHSi, bonded to Si; its sort is unchecked against measurements", "r²SCAN": 203.06, "HSE06": 203.03, "PBEsol": 203.09}], "agreement": {"margin": 0.1, "all methods": {"on_each_member's_sign": {"agree": 2, "disagree": 0}, "on_each_pair's_order": {"agree": 1, "disagree": 0}}, "HSE06 against r²SCAN": {"on_each_member's_sign": {"agree": 2, "disagree": 0}, "on_each_pair's_order": {"agree": 1, "disagree": 0}, "mean_difference": -0.03, "mean_absolute_difference_as_percent_of_the_mean_size": 0.0, "mean_absolute_difference_in_changes_between_members_as_percent_of_their_mean_size": 0.0}, "PBEsol against r²SCAN": {"on_each_member's_sign": {"agree": 2, "disagree": 0}, "on_each_pair's_order": {"agree": 1, "disagree": 0}, "mean_difference": 0.005, "mean_absolute_difference_as_percent_of_the_mean_size": 0.0, "mean_absolute_difference_in_changes_between_members_as_percent_of_their_mean_size": 4.8}}}, {"quantity": "shift from the substrate's own line, of a surface atom that the species has changed, in eV", "methods_and_checks": ["Plane-wave PAW DFT in VASP 6.6.1, as the difference of total energies with and without a core hole, corrected on a surface for the hole's periodic images. Each functional takes the same structure, which r²SCAN+rVV10 in our DFT code relaxed, mostly from a learned potential's proposal. Each element's binding energies are tied to one measured line, so the functionals' agreement on their size shows little, and it's their changes between members that test them. The runs have a frozen core, and on our test molecules r²SCAN's 2p shifts of Al, Si, P and S were on average 6 to 7% larger than all-electron PySCF's, by up to 0.6 eV, and some metals' were off by as large a share or more. A small shift whose initial- and final-state parts nearly cancel can be off by a larger one. A member with unlike atoms of an element gives the sort that its note names. Unless the quantity names an element, that atom can be of another element from one member to the next, as the one that binds comes first. Outside metals each face has its own zero, its vacuum level, so a change of binding energy between faces includes that of their potentials, and spectra wouldn't show it as it stands. Members can differ in their site and coverage, and their own records have the known errors."], "members": [{"member": "0", "note": "1s of surface O bonded to 2 Al, and to Si of the species; its sort is unchecked against measurements", "r²SCAN": 1.16, "HSE06": 1.16, "PBEsol": 1.11}, {"member": "1", "note": "1s of surface O bonded to 2 Al, and to Si of the species; its sort is unchecked against measurements", "r²SCAN": 0.9, "HSE06": 0.89, "PBEsol": 0.84}, {"member": "2", "note": "1s of surface O bonded to 2 Al, and to Si of the species; its sort is unchecked against measurements", "r²SCAN": 0.72, "HSE06": 0.72, "PBEsol": 0.69}], "agreement": {"margin": 0.1, "all methods": {"on_each_member's_sign": {"agree": 3, "disagree": 0}, "on_each_pair's_order": {"agree": 3, "disagree": 0}}, "HSE06 against r²SCAN": {"on_each_member's_sign": {"agree": 3, "disagree": 0}, "on_each_pair's_order": {"agree": 3, "disagree": 0}, "mean_difference": -0.00333, "mean_absolute_difference_as_percent_of_the_mean_size": 0.4, "mean_absolute_difference_in_changes_between_members_as_percent_of_their_mean_size": 2.3}, "PBEsol against r²SCAN": {"on_each_member's_sign": {"agree": 3, "disagree": 0}, "on_each_pair's_order": {"agree": 3, "disagree": 0}, "mean_difference": -0.0467, "mean_absolute_difference_as_percent_of_the_mean_size": 5.0, "mean_absolute_difference_in_changes_between_members_as_percent_of_their_mean_size": 6.8}}}]}